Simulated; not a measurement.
{"step": "Rh(CH3C(O)CHC(CH2)O)(acac)2* → Rh(acac)2* + CH3C(O)CHC(CH2)O*", "abbreviations": {"acac": "acetylacetonate, C5H7O2"}, "face": "Rh(100)", "about": "Part of a network of reactions for the thermal atomic layer deposition of Rh on itself. The slab was cut from the crystal at rev-vdW-DF2's lattice (a = 3.811 Å), and is 7.6 Å thick, with its lowest 60% of atoms held. In rev-vdW-DF2 its surface energy is 14% above that of the lowest face that was tried, (111). In rev-vdW-DF2's tests of this slab with Cl, CO and an adatom, a finer k-mesh than the energies' moved an energy of adsorption by up to 0.01 eV (0.6%), a wider cell (where the site was the same) by 0.007 eV (0.4%), and more held layers by 0.02 eV (1.1%), where the percentages are of those energies' mean size.", "method": "Plane-wave PAW DFT in our DFT code. rev-vdW-DF2 made the structures and vibrations, from starts that learned potentials proposed, and r²SCAN+rVV10, optB88-vdW and RPBE are single points on those structures. optB88-vdW is close kin to rev-vdW-DF2, so their agreement shows little, and RPBE has no dispersion, so it binds large fragments too weakly. A star marks what is adsorbed. Each fragment is alone in its cell on a clean face, where a film that grows is crowded and rough. Energies are electronic, with no zero-point energy unless they say so. The slab is Rh125, with its lowest 75 atoms held, in a cell of 1.82 nm² by 25 Å, with a dipole correction. Its k-mesh is 2×2 shifted for structures and 3×3 shifted for energies, which are extrapolated from a Gaussian smearing of 0.2 eV. Each energy had a search for lower electronic states. rev-vdW-DF2's also tested for a magnet, and the other methods have spin only where it found one. Wavenumbers are with the slab held still, so by the reduced mass the stretch of a bond to one of its atoms is too low, by up to about half where that atom is much the lighter. Reactants and products are each at their lowest found, and apart, from runs that aren't among those timed here. Atoms count as bonded within 1.22 times the sum of their covalent radii plus 0.1 Å, and hollows of different stacking aren't told apart.", "search": "The learned potential PET-MAD began 32 scans, and refined the lowest, which it also tried at 24 other places. Another learned potential climbed from 32 copies of the lowest tops. DFT tried 1 of the lowest paths, and a lower one may exist. Moves between sites and conformers are taken to be faster than the step. One calculator jumped between all these structures, which is the likely cause of any warning on its trajectory's energy.", "known_errors": ["Against 15 barriers of small molecules on Ru, Rh, Ir and NiAl, derived from measurements (three are those of functionals that match molecular beams, one of them RPBE), the mean absolute error was 0.41 eV (46% of the mean size) in rev-vdW-DF2, 0.50 (55%) in r²SCAN+rVV10, 0.35 (39%) in optB88-vdW and 0.16 (18%) in RPBE. On average rev-vdW-DF2 put the 7 from the gas 0.56 eV (77%) too low, the 5 splittings on the surface 0.29 eV (31%) too low and the 3 recombinations 0.28 eV (22%) too high. In rev-vdW-DF2, 29 differences between them of over 0.2 eV (0.87 on average) were 58% off, and 86% had the right sign. So rev-vdW-DF2 missed our pass mark (0.2 eV and 25%, with differences under 50% off and 85% right in sign). RPBE met it. Trends between faces are barely tested. No measured case had a halogen, a precursor or a large ligand, or was on Mo or a silicide.", "In all 26 whole reactions that were checked against tabulated enthalpies (of metal halides, carbonyls and RuO₄), all four methods put the way from the gaseous precursor to the film too far uphill, by a mean 1.6 to 1.9 eV a molecule (47% to 57% of the mean size). Their spread doesn't show this error, and how it's shared among the steps is unknown.", "A random 162 steps were searched again on PET-MAD alone, about three times as hard and from another seed. In rev-vdW-DF2 its top was over 0.1 eV lower (about 14% of a typical barrier) in 24, and that much higher in 11. Only 10 of the lower ones were converged saddles that lead to the products, and those were at most 0.5 eV lower.", "As a test of the program alone, VASP made r²SCAN+rVV10 single points on the same structures for 1099 steps of smaller fragments without spin. Its barriers differed from our DFT code's by a mean 0.004 eV (0.6% of their mean size), and by at most 0.03."], "outcome": "The top is a saddle that was converged on DFT's forces, with a negative curvature along its mode. DFT relaxations from its two sides gave the structures before and after it. Those could stop at 0.05 eV/Å, so either may be a shelf and no true minimum.", "top_above_the_reactants_eV": {"rev-vdW-DF2": 1.0, "r²SCAN+rVV10": 1.04, "optB88-vdW": 1.05, "RPBE": 1.12, "range": "0.12 eV, 11% of their mean size (0.05 eV without RPBE)"}, "reaction_energy_eV": {"rev-vdW-DF2": -0.27, "r²SCAN+rVV10": -0.36, "optB88-vdW": -0.15, "RPBE": -0.11, "range": "0.25 eV, 112% of their mean size (0.21 eV without RPBE)", "signs": "agree"}, "rates": {"about": "By transition-state theory, at kT/h over the highest in free energy of the top and the two sides, with no tunnelling, diffusion or count of equivalent paths. Where two fragments meet, a constant is per site, and is to be multiplied by both coverages. The adsorbate's atoms vibrate harmonically on a rigid slab, with imaginary modes and those under 50 cm⁻¹ raised to that, which understates the entropy of what is loosely bound.", "°C": [200, 300, 400], "forward": {"rev-vdW-DF2_zero_point_change_to_the_top_eV": -0.07, "rev-vdW-DF2_prefactor_over_the_top_at_300_°C_per_s": "6.8e+12", "log10_rate_constant_per_s": {"rev-vdW-DF2": [2.9, 4.7, 5.9], "r²SCAN+rVV10": [2.5, 4.3, 5.6], "optB88-vdW": [2.3, 4.2, 5.5], "RPBE": [1.6, 3.6, 5.0], "range": [1.3, 1.1, 0.9], "range_without_RPBE": [0.6, 0.5, 0.4]}}, "backward": {"rev-vdW-DF2_zero_point_change_to_the_top_eV": -0.03, "rev-vdW-DF2_prefactor_over_the_top_at_300_°C_per_s": "2.8e+13", "log10_rate_constant_per_s": {"rev-vdW-DF2": [0.2, 2.5, 4.2], "r²SCAN+rVV10": [-1.3, 1.3, 3.2], "optB88-vdW": [0.8, 3.1, 4.7], "RPBE": [0.5, 2.8, 4.4], "range": [2.1, 1.8, 1.5], "range_without_RPBE": [2.1, 1.8, 1.5]}}}, "in_rev-vdW-DF2": {"apart": {"Rh(CH3C(O)CHC(CH2)O)(acac)2*": "Rh to 1 Rh; C to 1 Rh (×6); O to 1 Rh (×4); C to 2 Rh (×2)", "Rh(acac)2*": "Rh to 1 Rh; C to 1 Rh (×6); O to 1 Rh (×2)", "CH3C(O)CHC(CH2)O*": "C to 1 Rh (×3); O to 2 Rh (×2)"}, "along_the_path": {"before": {"eV_against_the_top_on_the_structures_mesh": -0.65, "parting_Rh1–O14_Å": 2.1, "bonded": "Rh to 1 Rh; C to 2 Rh (×3); C to 1 Rh (×6); O to 1 Rh (×3); O to 2 Rh"}, "top": {"eV_against_the_top_on_the_structures_mesh": 0.0, "parting_Rh1–O14_Å": 2.85, "bonded": "Rh to 2 Rh; C to 1 Rh (×8); O to 2 Rh (×2); O to 1 Rh (×2); C to 2 Rh"}, "after": {"eV_against_the_top_on_the_structures_mesh": -0.11, "parting_Rh1–O14_Å": 3.36, "bonded": "Rh to 2 Rh; C to 1 Rh (×8); O to 2 Rh (×3); C to 2 Rh; O to 1 Rh"}}, "at_the_top": {"bonds_to_the_slab_Å": {"Rh1–Rh(s)": [2.4, 2.76], "C2–Rh(s)": [2.12], "C5–Rh(s)": [2.34], "O6–Rh(s)": [2.11, 2.36], "C7–Rh(s)": [2.1], "C9–Rh(s)": [2.27], "O14–Rh(s)": [2.06], "C19–Rh(s)": [2.17], "C21–Rh(s)": [2.27, 2.38], "C23–Rh(s)": [2.37], "O28–Rh(s)": [2.09, 2.21], "C33–Rh(s)": [2.23], "O34–Rh(s)": [2.11], "C35–Rh(s)": [2.19]}, "own_bonds_Å": {"C2–C5": 1.46, "C5–O6": 1.34, "C5–C7": 1.46, "C7–C9": 1.48, "C9–C10": 1.52, "C9–O14": 1.35, "C15–C19": 1.52, "Rh1–O20": 2.02, "C19–O20": 1.32, "C19–C21": 1.49, "C21–C23": 1.45, "C23–C24": 1.51, "C23–O28": 1.34, "C29–C33": 1.52, "Rh1–O34": 2.12, "C33–O34": 1.39, "C33–C35": 1.49, "C35–C37": 1.45, "C37–C38": 1.51, "Rh1–O42": 2.03, "C37–O42": 1.27}, "bader_charge_e": -1.67, "bader_charges_e": {"Rh1": 0.77, "C2": -0.11, "C5": 0.58, "O6": -1.02, "C7": -0.1, "C9": 0.55, "C10": 0.01, "O14": -1.01, "C15": 0.0, "C19": 0.63, "O20": -1.03, "C21": -0.14, "C23": 0.55, "C24": 0.03, "O28": -1.0, "C29": 0.03, "C33": 0.44, "O34": -0.99, "C35": -0.11, "C37": 0.77, "C38": 0.01, "O42": -1.04}, "work_function_eV": {"clean": 5.37, "with_it": 4.39}, "d_band_centre_of_the_bonded_atoms_when_clean_eV": -1.69, "largest_move_of_a_slab_atom_Å": 0.21, "wavenumbers_cm-1": "52i 62 68 73 85 93 102 122 133 143 151 162 165 168 174 177 183 190 195 200 208 215 226 227 240 246 250 267 275 287 291 337 347 360 364 376 396 407 416 441 446 467 488 496 497 517 542 560 589 590 612 622 653 678 788 791 793 816 839 846 865 885 889 927 939 953 955 970 979 985 988 988 995 1001 1003 1063 1086 1109 1139 1164 1166 1182 1216 1227 1251 1261 1336 1337 1337 1339 1341 1351 1365 1368 1396 1399 1400 1409 1410 1411 1414 1415 1416 1420 1425 1455 2894 2896 2897 2909 2933 2951 2980 2983 2985 2988 2995 3004 3023 3023 3024 3030 3033 3038 3057 3070", "structure_Å": "Rh1 0.00 0.00 2.17; C2 -6.88 2.56 2.11; H3 -6.77 3.56 2.55; H4 -7.66 1.96 2.59; C5 -5.63 1.82 1.92; O6 -5.75 0.50 1.72; C7 -4.37 2.54 2.05; H8 -4.48 3.53 2.52; C9 -2.96 2.07 2.04; C10 -2.05 2.82 3.01; H11 -0.99 2.62 2.82; H12 -2.22 3.91 2.96; H13 -2.29 2.47 4.04; O14 -2.74 0.75 1.95; C15 -3.11 -2.00 3.01; H16 -2.99 -2.31 4.06; H17 -4.02 -2.48 2.60; H18 -3.23 -0.91 2.97; C19 -1.87 -2.45 2.26; O20 -0.72 -1.86 2.53; C21 -1.86 -3.91 1.97; H22 -2.76 -4.40 2.35; C23 -0.68 -4.74 2.00; C24 -0.62 -5.88 2.99; H25 -0.39 -5.46 3.99; H26 -1.58 -6.41 3.04; H27 0.18 -6.59 2.72; O28 0.52 -4.22 1.66; C29 2.75 3.12 3.00; H30 2.17 4.02 2.77; H31 3.82 3.36 2.95; H32 2.51 2.80 4.03; C33 2.38 1.99 2.04; O34 1.00 1.86 1.97; C35 3.21 0.76 2.12; H36 4.26 0.99 2.34; C37 2.81 -0.43 2.84; C38 3.87 -1.37 3.36; H39 3.59 -2.40 3.12; H40 3.90 -1.28 4.46; H41 4.85 -1.14 2.94; O42 1.61 -0.72 3.16; Rh(s) -1.91 0.09 0.18; Rh(s) 0.74 -0.07 -0.11; Rh(s) -7.39 2.73 0.06; Rh(s) -4.69 2.76 -0.01; Rh(s) -4.60 -0.04 0.03; Rh(s) -7.35 -0.01 0.07; Rh(s) -2.06 2.74 0.07; Rh(s) -2.02 -2.62 0.11; Rh(s) -1.94 -5.38 0.09; Rh(s) 0.76 -2.72 0.05; Rh(s) 0.79 -5.49 0.02; Rh(s) 3.30 2.65 0.11; Rh(s) 0.67 2.69 0.05; Rh(s) 3.41 -0.03 0.09"}}, "notes": ["Whatever has over nine atoms other than H is in a wider cell than the rest. Each energy is taken against its own cell's clean slab."], "run_times": ["a search for a fragment's poses with the learned potential PET-MAD (167 atoms): 2,492 s on 16 vCPUs (AMD EPYC).", "a search for a step's saddles with the learned potential PET-MAD (167 atoms): 3,392 s on 16 vCPUs (AMD EPYC).", "rev-vdW-DF2 search for a saddle and its ends in our DFT code, with the learned potential PET-MAD choosing the steps (167 atoms): 2,711 s on 16 vCPUs (Intel Xeon).", "rev-vdW-DF2 relaxation of a slab in our DFT code (125 atoms): 209 s on 16 vCPUs (Intel Xeon).", "a run of our DFT code that needed more memory, 2 runs (125 to 167 atoms): 372 to 912 s each on 16 vCPUs (Intel Xeon).", "rev-vdW-DF2 single point on a slab in our DFT code, with a search for lower electronic states, 2 runs (125 to 167 atoms): 584 to 1,073 s each on 32 vCPUs (AMD EPYC, Intel Xeon).", "r²SCAN+rVV10 single point on a slab in our DFT code, with a search for lower electronic states, 2 runs (125 to 167 atoms): 561 to 672 s each on 16 vCPUs (Intel Xeon).", "optB88-vdW single point on a slab in our DFT code, with a search for lower electronic states, 2 runs (125 to 167 atoms): 151 to 225 s each on 16 vCPUs (AMD EPYC, Intel Xeon).", "RPBE single point on a slab in our DFT code, with a search for lower electronic states, 2 runs (125 to 167 atoms): 240 to 285 s each on 16 vCPUs (Intel Xeon).", "rev-vdW-DF2 single point on a slab in our DFT code, with a search for lower electronic states (125 atoms): 210 s on 16 vCPUs (Intel Xeon).", "searches for saddles and their ends with a learned potential, and not DFT (167 atoms): 33 s on one shared H100.", "rev-vdW-DF2 force constants of an adsorbate by finite differences in our DFT code, 7 runs (167 atoms): 1,382 to 3,249 s each on 16 vCPUs (AMD EPYC, Intel Xeon)."]}